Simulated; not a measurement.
{"formula": "C17H11NO4", "space_group": "P-1", "property": "refractive index and optical absorption", "method": {"name": "r²SCAN+rVV10 by independent particles, moved to HSE06's gap, without excitons, local fields, phonons or spin–orbit coupling", "program": "dft", "known_error": "In our tests on three crystals of molecules or rare-gas atoms the refractive index was 6 to 9% too high, partly because their relaxed cells are denser than the measured ones."}, "notes": ["Local fields, which are strong in a molecule or a molecular ion, would lower the index most along its bonds, and can halve the birefringence, though they hardly changed a carbonate's.", "The onsets rest on HSE06's gap, which is too narrow in such crystals, and leave out excitons, which lower a real edge and so take back much of that error, or reverse it. In our two tests, that gap lay 0.3 and 0.4 eV above the measured edge of absorption.", "Coordinates of k are in the reciprocal axes of the conventional cell.", "The remaining notes are on the crystal's structure and ground state.", "In a crystal of molecules, the gap in r²SCAN+rVV10 was typically 35 to 45% narrower than by G₀W₀ in our tests."], "values": {"refractive_index_at_long_wavelengths": 1.84, "electronic_permittivity": 3.37, "refractive_index_at_589_nm": 1.89, "refractive_index_at_589_nm_by_polarisation": {"at 12° from a": 1.71, "at 36° from c": 1.88, "at 47° from b": 2.07}, "birefringence_at_long_wavelengths": 0.32, "birefringence_at_589_nm": 0.357, "abbe_number": 20, "onset_of_direct_absorption_at_1_per_μm_eV": 4.06, "onset_above_band_gap_eV": 0.07, "onset_of_direct_absorption_at_10_per_μm_eV": 4.35, "direct_absorption_at_589_nm_per_μm": 0, "efficiency_of_an_ideal_solar_cell_0.5_μm_thick_by_direct_absorption_percent": 0.0}, "structure": {"cell": {"a": 6.819, "b": 8.424, "c": 11.877, "alpha": 96.03, "beta": 105.81, "gamma": 108.39}, "sites": [["C", "2i", 0.0373, 0.1965, 0.4608], ["C", "2i", 0.029, 0.7371, 0.4422], ["C", "2i", 0.0828, 0.557, 0.2544], ["C", "2i", 0.1008, 0.5157, 0.7124], ["C", "2i", 0.1267, 0.4227, 0.6174], ["C", "2i", 0.176, 0.1628, 0.8731], ["C", "2i", 0.1765, 0.0027, 0.8939], ["C", "2i", 0.212, 0.8109, 0.4094], ["C", "2i", 0.239, 0.719, 0.314], ["C", "2i", 0.2557, 0.3044, 0.967], ["C", "2i", 0.2602, 0.9906, 0.011], ["C", "2i", 0.283, 0.8417, 0.062], ["C", "2i", 0.3012, 0.4607, 0.5602], ["C", "2i", 0.341, 0.1321, 0.105], ["C", "2i", 0.3401, 0.2904, 0.0851], ["C", "2i", 0.4176, 0.077, 0.2182], ["C", "2i", 0.4283, 0.7973, 0.2701], ["H", "2i", 0.1018, 0.488, 0.178], ["H", "2i", 0.1116, 0.1753, 0.7818], ["H", "2i", 0.1127, 0.8938, 0.8198], ["H", "2i", 0.2194, 0.6404, 0.7605], ["H", "2i", 0.2511, 0.4268, 0.949], ["H", "2i", 0.3168, 0.5725, 0.5197], ["H", "2i", 0.3276, 0.9377, 0.4553], ["H", "2i", 0.4035, 0.4001, 0.1586], ["H", "2i", 0.4631, 0.4787, 0.6206], ["H", "2i", 0.4665, 0.6984, 0.223], ["H", "2i", 0.4252, 0.1211, 0.6569], ["O", "2i", 0.0547, 0.933, 0.6158], ["O", "2i", 0.234, 0.3114, 0.4667], ["O", "2i", 0.2342, 0.6951, 0.0114], ["O", "2i", 0.5005, 0.1605, 0.3198], ["N", "2i", 0.3777, 0.9028, 0.1854]], "relaxed_in": "r²SCAN+rVV10", "starting_structure": "a measured one from the Crystallography Open Database"}, "ground_state": {"method": "r²SCAN+rVV10", "program": "dft", "energy_above_hull_meV_per_atom": 210, "magnetic_order": "none"}, "notes_on_the_results": {"notes": ["Every transition is moved up by 0.83 eV, which makes the least direct gap 4.00 eV, as in HSE06. That is also its band gap, to within 0.02 eV.", "The transition across r²SCAN+rVV10's least direct gap, at the zone-boundary point k = (0, 0, 0.5), is forbidden or nearly so: its Kane energy 2|p|²/m is under 0.01 eV. The first transition at that point whose mean Kane energy is 1 eV or more lies 1.05 eV higher.", "Some polarisation reaches 1 per μm at 4.03 eV, and at 4.26 eV all of them do, a spread of 0.23 eV. The first polarisation lies at 11° from c and the last at 15° from a, 90° apart.", "Up to 11 eV, the mean ε₂, smoothed by 0.1 eV, has peaks of 2.2 at 4.6 eV, 6.9 at 5.3 eV, 1.1 at 7.4 eV and 1.6 at 8.7 eV."]}, "run_times": {"this_property": ["HSE06 single point with band energies (66 atoms, 12 k-points, bands at 7 k-points): 34 s on 32 vCPUs (Intel Xeon).", "r²SCAN+rVV10 single point with independent-particle optics (66 atoms, 30 k-points, 261 bands, k·p interpolation between the k-points): 35 s on 16 vCPUs (AMD EPYC).", "r²SCAN+rVV10 single point with independent-particle optics (66 atoms, 30 k-points, 1 k-point for the optics, 91 empty bands): 46 s on 16 vCPUs (Intel Xeon).", "Together these used 40 vCPU-minutes."]}}